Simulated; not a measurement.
{"formula": "Na2CoPt2O6", "space_group": "C2/m", "property": "magnetic ordering temperature, exchange couplings and magnons", "method": {"name": "r²SCAN+U (U = 2.3 eV on Co) fit to collinear orders' energies, with a classical Monte Carlo", "program": "The DFT code and UppASD 6.0.2", "known_error": "On oxides and fluorides with a U it was mostly too low, and came within a quarter of the measured ordering temperature for 7 of 9 in our first test but only 1 of 11 in a second, where it gave 0.1 to 2 times the measured one, and it was far too high for a ferromagnetic iodide."}, "notes": ["These values belong to the calculated collinear order, which may well not be the real one, and another order would have others.", "The couplings are from the energies of collinear orders, with the relaxed crystal held. 10 runs were made, in cells of up to 22 atoms. The k-meshes have 40 to 48 points.", "The model leaves out anisotropy, which can hold a collinear order against a small gain.", "The Curie–Weiss temperature is much rougher than an ordering temperature, and can have the wrong sign where couplings compete.", "A coupling's neighbours are the number of such pairs that an atom of its first site has, on average.", "With the same couplings, quantum spins S would have mean-field and Curie–Weiss temperatures (S + 1)/S times as large as these classical ones.", "With a U the couplings and magnons may still be too strong. Classical spins order too low, which can hide that in the temperature.", "The values leave out spin–orbit coupling.", "The remaining notes are on the crystal's structure and ground state.", "In our tests on oxides, the gap in r²SCAN with a U missed measured ones by 0.5 eV on average, and was about as often too wide as too narrow.", "r²SCAN+U can choose the wrong magnetic order, or give one to a crystal that really has none."], "caution": "Some of these results are doubtful; see the notes after them.", "values": {"curie_temperature_K": null, "mean_field_temperature_K": null, "curie_weiss_temperature_K": -0.53, "model_keeps_the_order": false, "magnon_bandwidth_meV": null, "mean_spins_with_what_they_induce_μB": {"Co": 3.0}, "chief_couplings": [{"pair": "Co–Co", "distance_Å": 5.32, "neighbours": 2, "J_meV": -0.02}, {"pair": "Co–Co", "distance_Å": 5.38, "neighbours": 4, "J_meV": 0.0}, {"pair": "Co–Co", "distance_Å": 5.59, "neighbours": 2, "J_meV": 0.0}, {"pair": "Co–Co", "distance_Å": 6.39, "neighbours": 2, "J_meV": -0.04}, {"pair": "Co–Co", "distance_Å": 7.13, "neighbours": 4, "J_meV": -0.01}]}, "structure": {"cell": {"a": 5.318, "b": 9.354, "c": 5.586, "beta": 108.26}, "sites": [["Na", "4g", 0, 0.1638, 0], ["Co", "2c", 0, 0, 0.5], ["Pt", "4h", 0, 0.3347, 0.5], ["O", "4i", 0.2738, 0, 0.3079], ["O", "8j", 0.2332, 0.1747, 0.6941]], "relaxed_in": "r²SCAN+U (U = 2.3 eV on Co)", "starting_structure": "a calculated one from the Alexandria database"}, "ground_state": {"method": "r²SCAN+U", "program": "dft", "energy_above_hull_meV_per_atom": 0, "magnetic_order": "ferromagnetic", "kind_of_order_is_decided_in_this_method": false}, "notes_on_the_results": {"notes": ["They are fitted to E = −Σ J e·e over pairs of unit vectors, so a positive J favours parallel spins. There are 5 couplings, out to 7.1 Å, which take in those of longer bonds. They have as many terms as there are energies, so nothing tests the fit. One of the orders lies 0.13 meV per spin below the calculated order.", "All of one atom's couplings add up to: Co −0.14 meV.", "Cooled in UppASD, the model ends in a spiral with a period of about 11 Å, 0.14 meV per spin below this order. In that state the Co–Co pairs at 5.32 Å that are parallel in this order have a mean cosine of −0.81, and the Co–Co pairs at 6.39 Å that are parallel in this order have a mean cosine of −0.96.", "In a classical Monte Carlo (UppASD) the cooled state orders at 0.32 K, against 0.54 K in mean field. Since that state isn't the collinear order that was calculated, neither of its temperatures is given as a value.", "The remaining notes are on the crystal's structure and ground state.", "The magnetic order is undecided, since the lowest states are too close to rank with confidence."]}, "run_times": {"this_property": ["r²SCAN+U single point, 6 runs (22 atoms, 40 k-points, spin-polarised): 32 to 36 s each on 4 vCPUs (Intel Xeon), summing to 3.4 min.", "r²SCAN+U single point, 4 runs (22 atoms, spin-polarised): from 18 s (40 k-points) to 25 s (48 k-points) on 16 vCPUs (Intel Xeon), summing to 82 s.", "UppASD, classical Heisenberg Monte Carlo temperature scan with the model's ground state (1 spin and 7 couplings per cell, supercells of some thousands of spins): 17 s on 16 vCPUs (Intel Xeon).", "Together these used 40 vCPU-minutes."]}}